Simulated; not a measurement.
{"formula": "C12H20N6O8S2Zn", "space_group": "C2/m", "property": "electric field gradients and quadrupole couplings", "method": {"name": "r²SCAN+rVV10", "program": "dft", "known_error": "In our tests on 74 crystals, 83 quadrupole couplings of various elements lay typically 10% from the measured ones, and within 25% four times in five, though small ones can be far off."}, "notes": ["The gradients are for atoms at rest. Vzz is the tensor's principal value of largest size. A coupling is the size of eQVzz/h, for the isotope's tabulated quadrupole moment Q (Stone, IAEA, INDC(NDS)-0833, 2021). A site's number counts its element's sites in the structure's order.", "Our tests had no ²H, and no ¹⁴N in a molecule. Where water or a CH₃, NH₃ or NH₄ group turns, a measured coupling is an average, and can be far smaller.", "The remaining notes are on the crystal's structure and ground state.", "In a crystal of molecules, the gap in r²SCAN+rVV10 was typically 35 to 45% narrower than by G₀W₀ in our tests."], "structure": {"cell": {"a": 16.754, "b": 6.519, "c": 10.014, "beta": 112.64}, "sites": [["Zn", "2a", 0, 0, 0], ["C", "4i", 0.1035, 0, 0.4621], ["C", "4i", 0.1839, 0, 0.5931], ["C", "4i", 0.2054, 0, 0.1831], ["C", "4i", 0.247, 0, 0.8475], ["C", "4i", 0.2658, 0, 0.5921], ["C", "4i", 0.328, 0, 0.8452], ["O", "4i", 0.0993, 0, 0.7265], ["O", "4i", 0.4132, 0, 0.7104], ["O", "8j", 0.0329, 0.2356, 0.8837], ["N", "4i", 0.1292, 0, 0.1382], ["N", "4i", 0.1757, 0, 0.7235], ["N", "4i", 0.3371, 0, 0.7165], ["H", "4i", 0.1176, 0, 0.3647], ["H", "4i", 0.2366, 0, 0.9475], ["H", "4i", 0.2781, 0, 0.4934], ["H", "4i", 0.3861, 0, 0.9426], ["H", "8j", 0.0143, 0.3201, 0.1827], ["H", "8j", 0.0638, 0.1787, 0.8268], ["H", "8j", 0.0646, 0.1343, 0.4623], ["S", "4i", 0.3103, 0, 0.2455]], "relaxed_in": "r²SCAN+rVV10", "starting_structure": "a measured one from the Crystallography Open Database"}, "values": {"sites": {"Zn": {"Vzz_1e21_V_per_m2": -2.75, "asymmetry": 0.23, "isotope": "67Zn", "quadrupole_coupling_size_MHz": 8.11, "highest_NQR_line_MHz": 2.41}, "C1": {"Vzz_1e21_V_per_m2": 1.48, "asymmetry": 0.49}, "C2": {"Vzz_1e21_V_per_m2": -2.84, "asymmetry": 0.34}, "C3": {"Vzz_1e21_V_per_m2": -3.32, "asymmetry": 0.04}, "C4": {"Vzz_1e21_V_per_m2": -2.86, "asymmetry": 0.21}, "C5": {"Vzz_1e21_V_per_m2": -2.58, "asymmetry": 0.01}, "C6": {"Vzz_1e21_V_per_m2": -3.05, "asymmetry": 0.15}, "O1": {"Vzz_1e21_V_per_m2": 25.0, "asymmetry": 0.54, "isotope": "17O", "quadrupole_coupling_size_MHz": 15.5, "highest_NQR_line_MHz": 4.42}, "O2": {"Vzz_1e21_V_per_m2": 25.9, "asymmetry": 0.45, "isotope": "17O", "quadrupole_coupling_size_MHz": 16.0, "highest_NQR_line_MHz": 4.64}, "O3": {"Vzz_1e21_V_per_m2": -13.0, "asymmetry": 0.76, "isotope": "17O", "quadrupole_coupling_size_MHz": 8.07, "highest_NQR_line_MHz": 2.22}, "N1": {"Vzz_1e21_V_per_m2": -2.85, "asymmetry": 0.14, "Vzz_axis": "towards a neighbouring C", "isotope": "14N", "quadrupole_coupling_size_MHz": 1.41, "highest_NQR_line_MHz": 1.11}, "N2": {"Vzz_1e21_V_per_m2": 4.01, "asymmetry": 0.4, "Vzz_axis": "along a (towards a neighbouring O)", "isotope": "14N", "quadrupole_coupling_size_MHz": 1.98, "highest_NQR_line_MHz": 1.69}, "N3": {"Vzz_1e21_V_per_m2": 3.83, "asymmetry": 0.19, "Vzz_axis": "along a (towards a neighbouring O)", "isotope": "14N", "quadrupole_coupling_size_MHz": 1.9, "highest_NQR_line_MHz": 1.51}, "H1": {"Vzz_1e21_V_per_m2": 2.71, "asymmetry": 0.05, "isotope": "2H", "quadrupole_coupling_size_MHz": 0.188, "highest_NQR_line_MHz": 0.143}, "H2": {"Vzz_1e21_V_per_m2": 2.79, "asymmetry": 0.08, "isotope": "2H", "quadrupole_coupling_size_MHz": 0.192, "highest_NQR_line_MHz": 0.148}, "H3": {"Vzz_1e21_V_per_m2": 2.67, "asymmetry": 0.09, "isotope": "2H", "quadrupole_coupling_size_MHz": 0.184, "highest_NQR_line_MHz": 0.142}, "H4": {"Vzz_1e21_V_per_m2": 2.7, "asymmetry": 0.12, "isotope": "2H", "quadrupole_coupling_size_MHz": 0.187, "highest_NQR_line_MHz": 0.146}, "H5": {"Vzz_1e21_V_per_m2": 3.33, "asymmetry": 0.13, "isotope": "2H", "quadrupole_coupling_size_MHz": 0.23, "highest_NQR_line_MHz": 0.18}, "H6": {"Vzz_1e21_V_per_m2": 3.52, "asymmetry": 0.11, "isotope": "2H", "quadrupole_coupling_size_MHz": 0.243, "highest_NQR_line_MHz": 0.189}, "H7": {"Vzz_1e21_V_per_m2": 2.77, "asymmetry": 0.04, "isotope": "2H", "quadrupole_coupling_size_MHz": 0.192, "highest_NQR_line_MHz": 0.146}, "S": {"Vzz_1e21_V_per_m2": 21.2, "asymmetry": 0.09, "isotope": "33S", "quadrupole_coupling_size_MHz": 35.6, "highest_NQR_line_MHz": 17.8}}}, "ground_state": {"method": "r²SCAN+rVV10", "program": "dft", "energy_above_hull_meV_per_atom": 333, "magnetic_order": "none"}, "notes_on_the_results": {"notes": ["By Löwdin's projections, N1's p orbital along the axis of Vzz holds 1.46 electrons, and the two across it 1.27 each on average; N2's p orbital along the axis of Vzz holds 1.03 electrons, and the two across it 1.26 each on average; N3's p orbital along the axis of Vzz holds 1.03 electrons, and the two across it 1.26 each on average. These counts move charge from anions to cations, so they compare only between sites with like neighbours, and to about 0.03 electron. In our tests such counts followed large changes of a gradient, but not always those of about 10%.", "The remaining notes are on the crystal's structure and ground state.", "Its volume ends 7% smaller than in the measured structure from which it began. The calculation leaves out thermal and zero-point expansion."]}, "run_times": {"this_property": ["r²SCAN+rVV10 single point with electric field gradients (49 atoms, 72 k-points): 20 s on 16 vCPUs (AMD EPYC).", "r²SCAN+rVV10 single point (49 atoms, 72 k-points): 23 s on 16 vCPUs (AMD EPYC).", "Together these used 11 vCPU-minutes."]}}